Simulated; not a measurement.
{"formula": "CuSnF6", "space_group": "P-1", "property": "electronic permittivity and Born charges", "method": {"name": "HSE06 perturbation theory, with the ions held, on the structure from r²SCAN, in its magnetic order", "program": "dft", "known_error": "In our tests of HSE06 on 15 magnetic insulators, beside four in which it gave no value or didn't finish, the electronic permittivity was typically 6% from the measured one, and no crystal's mean error was much over 10%, except in two compounds of Eu, whose values were 20 and 51% too high."}, "notes": ["The indices and the reflectance, at normal incidence, hold well below the gap and above the vibrations, and the polarisability is by Clausius and Mossotti's relation. A single permittivity is a mean over directions, and the single index and the reflectance follow from the mean electronic permittivity. The principal indices are listed lowest first, and the birefringence is their spread.", "Tensors have x along a and y in the plane of a and b, and a Born tensor is that of the atom at its site's listed position, with a row for each direction of the field. An element's sites are numbered in the structure's order.", "The structure's stability wasn't tested in HSE06.", "The values leave out spin–orbit coupling.", "The remaining notes are on the crystal's structure and ground state.", "r²SCAN can choose the wrong magnetic order, or give one to a crystal that really has none."], "caution": "Some of these results are doubtful; see the notes after them.", "values": {"electronic_permittivity": 2.24, "refractive_index": 1.5, "principal_refractive_indices": [1.478, 1.499, 1.51], "birefringence": 0.032, "reflectance_below_the_gap": 0.039, "electronic_polarisability_Å3_per_formula_unit": 7.32, "electronic_permittivity_tensor": [[2.24, 0.02, -0.01], [0.02, 2.2, 0.03], [-0.01, 0.03, 2.27]], "born_charges_e": [{"site": "Cu", "mean": 2.3, "tensor": [[2.33, 0.3, -0.03], [-0.17, 2.13, 0.15], [-0.08, 0.14, 2.43]]}, {"site": "Sn", "mean": 3.94, "tensor": [[4.01, -0.32, -0.01], [0.27, 3.79, 0.15], [0.06, 0.15, 4.0]]}, {"site": "F1", "mean": -1.06, "tensor": [[-1.23, -0.25, -0.51], [-0.26, -0.83, -0.27], [-0.51, -0.26, -1.11]]}, {"site": "F2", "mean": -1.05, "tensor": [[-1.18, 0.28, 0.5], [0.27, -0.88, -0.29], [0.49, -0.28, -1.11]]}, {"site": "F3", "mean": -1.01, "tensor": [[-0.76, -0.03, 0.03], [-0.06, -1.25, 0.41], [0.03, 0.4, -1.0]]}]}, "structure": {"cell": {"a": 5.023, "b": 5.081, "c": 5.404, "alpha": 63.18, "beta": 89.67, "gamma": 62.08}, "sites": [["Cu", "1a", 0, 0, 0], ["Sn", "1f", 0.5, 0, 0.5], ["F", "2i", 0.1212, 0.1247, 0.2484], ["F", "2i", 0.2434, 0.1371, 0.7518], ["F", "2i", 0.4057, 0.4703, 0.2645]], "relaxed_in": "r²SCAN", "starting_structure": "a measured one from the Crystallography Open Database"}, "ground_state": {"method": "r²SCAN", "program": "dft", "energy_above_hull_meV_per_atom": 0, "magnetic_order": "antiferromagnetic"}, "notes_on_the_results": {"notes": ["Where the gap without exact exchange is narrow or closed, as it is here, HSE06's electronic permittivity can be far off.", "The remaining notes are on the crystal's structure and ground state.", "Without a U, the gap in r²SCAN of a compound with moments on an open d shell can be several times too narrow."]}, "run_times": {"this_property": ["HSE06 single point (16 atoms, 48 k-points, spin-polarised): 3.4 min on 16 vCPUs (AMD EPYC).", "HSE06 DFPT permittivity and Born charges with their ground state (16 atoms, 48 k-points, spin-polarised): 17 min on 16 vCPUs (AMD EPYC).", "Together these used 5.5 vCPU-hours."]}}